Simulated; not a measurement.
{"formula": "TlPbGaS3", "space_group": "Cmcm", "property": "relaxed structure and formation energy", "method": {"name": "r²SCAN+rVV10", "program": "dft"}, "notes": ["A learned potential took the relaxation's first steps, and DFT finished it. No distortion of lower symmetry was looked for, except any that an order of spins or orbitals brings, so the crystal may be unstable against one.", "The values with spin–orbit coupling rest on a further run, with no atom moved. All the others leave it out. In our tests on four compounds of Pb, formation energies lay 0.12 eV per atom below measured enthalpies on average without the coupling, and 0.03 below with it.", "The hull is built from a list of measured and predicted phases of these elements, in the same method. Most of those were relaxed by a learned potential and then loosely by DFT, which in a few left the potential's cell as it was.", "Without spin–orbit coupling, which lowers free atoms of Tl, Pb, Bi and Po, the cohesive energy is too high.", "A label such as S1 counts that element's sites, in the structure's order.", "The formation energy is relative to hcp Tl, fcc Pb, α-Ga and orthorhombic S₈.", "Our list of phases has no other structure of this formula, so none was compared.", "With spin–orbit coupling a gap in r²SCAN+rVV10 is usually too narrow, so it needn't be nearer the real one than the gap without."], "caution": "Some of these results are doubtful; see the notes after them.", "structure": {"cell": {"a": 3.946, "b": 14.066, "c": 11.505}, "sites": [["Tl", "4c", 0, 0.2595, 0.25], ["Pb", "4a", 0, 0, 0], ["Ga", "4c", 0, 0.5505, 0.25], ["S", "4c", 0, 0.9503, 0.25], ["S", "8f", 0, 0.3627, 0.5872]], "relaxed_in": "r²SCAN+rVV10", "before_relaxation": {"source": "a calculated one from the Open Quantum Materials Database", "space_group": "Cmcm", "cell": {"a": 3.988, "b": 14.588, "c": 11.721}, "sites": [["Tl", "4c", 0, 0.2512, 0.25], ["Pb", "4a", 0, 0, 0], ["Ga", "4c", 0, 0.544, 0.25], ["S", "4c", 0, 0.9471, 0.25], ["S", "8f", 0, 0.3696, 0.5906]]}}, "values": {"formation_energy_eV_per_atom": -0.643, "energy_above_hull_meV_per_atom": 94, "cohesive_energy_eV_per_atom": 3.6, "band_gap_eV": 1.21, "gap_is_direct": false, "least_direct_gap_eV": 1.46, "density_g_per_cm3": 6.01, "volume_Å3_per_atom": 26.61, "magnetic_order": "none", "formation_energy_with_spin_orbit_eV_per_atom": -0.576, "band_gap_with_spin_orbit_eV": 1.07, "least_direct_gap_with_spin_orbit_eV": 1.19, "dimensions_of_bonding": 3, "is_polar": false, "nearest_neighbours_Å": {"Ga–S": 2.24, "Pb–S": 2.94, "Tl–S": 3.22}, "neighbours": {"Tl": "6 S (4 at 3.22 and 2 at 3.33 Å) [distorted TlS₆ trigonal prism]", "Pb": "6 S (4 at 2.94 and 2 at 2.96 Å) [PbS₆ octahedron, angles 80 to 100°]", "Ga": "4 S (2 at 2.24 and 2 at 2.42 Å) [GaS₄ tetrahedron]", "S1": "2 Ga at 2.42 Å (109° apart), 2 Pb at 2.96 Å and 2 Tl at 3.33 Å", "S2": "1 Ga at 2.24 Å, 2 Pb at 2.94 Å and 2 Tl at 3.22 Å"}, "shortest_distances_of_other_pairs_Å": {"Tl–Ga": 3.54, "Pb–Ga": 3.56, "Tl–Tl": 3.95, "Pb–Pb": 3.95, "Ga–Ga": 3.95}, "lowest_mixture_of_other_formulas": [{"formula": "TlGaS2", "space_group": "C2/c", "share_of_atoms": 0.667, "formation_energy_eV_per_atom": -0.77, "structure_is_from": "the Materials Project"}, {"formula": "PbS", "space_group": "Fm-3m", "share_of_atoms": 0.333, "formation_energy_eV_per_atom": -0.671, "structure_is_from": "the Materials Project"}], "energy_above_that_mixture_meV_per_atom": 94}, "notes_on_the_results": {"notes": ["Through its 6 S, Tl shares faces with 2 Tl, edges with 2 Pb and 3 Ga, and corners with 8 Pb and 2 Ga. Through its 6 S, Pb shares edges with 2 Tl, 2 Pb and 4 Ga, and corners with 8 Tl and 2 Pb (Pb–S–Pb 153°). Through its 4 S, Ga shares edges with 3 Tl and 4 Pb, and corners with 2 Tl and 2 Ga (Ga–S–Ga 109°).", "No moments survive from a start with parallel spins.", "The band gap is indirect, from the zone-boundary point k = (0, 1, 0) to a point near k = (0, 0.33, 0). The least direct gap lies at Γ. Here k is in the reciprocal axes of the conventional cell.", "Spin–orbit coupling narrows the gap in r²SCAN+rVV10 little, if at all. In our tests on such compounds of Pb, Bi or Po, that gap was typically 20 to 30% narrower than HSE06's, which may itself be too wide."], "on_the_method": {"known_error": "On compounds with a large volume per atom in our tests, it missed measured formation enthalpies by 0.06 eV per atom and volumes by 1.7% on average. Its competing phases and elements may have used any of our builds. Put on one zero, their energies agreed within 0.13 meV per atom in nine of ten, but about one magnetic run in fifty ended in another state."}}, "run_times": {"relaxation_and_ground_state": ["The learned potential PET-MAD, first guess at the structure, which DFT may not use (12 atoms): 15 s on 4 vCPUs (AMD EPYC).", "r²SCAN+rVV10 single point, 2 runs (12 atoms, 24 k-points): 13 s and 25 s (spin-polarised) on 4 vCPUs (Intel Xeon).", "r²SCAN+rVV10 relaxation (12 atoms, 24 k-points, 7 steps): 35 s on 4 vCPUs (Intel Xeon).", "r²SCAN+rVV10 relaxation (12 atoms, 144 k-points, 5 steps): 17 s on 16 vCPUs (Intel Xeon).", "r²SCAN+rVV10 single point with band energies, 2 runs (12 atoms, 40 k-points): 7 s (bands at 32 k-points) and 16 s (bands at 66 k-points) on 16 vCPUs (Intel Xeon).", "r²SCAN+rVV10 single point with band energies, 3 runs (12 atoms, 40 k-points): from 19 s (bands at 13 k-points) to 23 s (bands at 14 k-points) on 4 vCPUs (Intel Xeon), summing to 61 s.", "r²SCAN+rVV10+SOC single point with band energies, 2 runs (12 atoms, 24 k-points): 8 s (bands at 11 k-points) and 11 s (with a search for the band edges over many further k-points) on 16 vCPUs (Intel Xeon).", "Together these used 26 vCPU-minutes."]}}